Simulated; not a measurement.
{"formula": "CsSnICl2", "space_group": "P2_1/m", "property": "relaxed structure and formation energy", "method": {"name": "r²SCAN+rVV10", "program": "dft"}, "notes": ["The values with spin–orbit coupling rest on a further run, with no atom moved. All the others leave it out.", "The hull is built from a list of measured and predicted phases of these elements, in the same method. Most of those were relaxed by a learned potential and then loosely by DFT, which in a few left the potential's cell as it was.", "The formation energy is relative to bcc Cs, grey Sn, solid I₂ and Cl₂ molecules.", "Our list of phases has no other structure of this formula, so none was compared.", "The gap of a halide in r²SCAN+rVV10 is typically 25 to 35% too narrow, by our tests.", "With spin–orbit coupling a gap in r²SCAN+rVV10 is usually too narrow, so it needn't be nearer the real one than the gap without."], "values": {"formation_energy_eV_per_atom": -1.493, "energy_above_hull_meV_per_atom": 13, "cohesive_energy_eV_per_atom": 3.16, "band_gap_eV": 2.61, "gap_is_direct": true, "least_direct_gap_eV": 2.61, "density_g_per_cm3": 3.98, "volume_Å3_per_atom": 37.48, "magnetic_order": "none", "formation_energy_with_spin_orbit_eV_per_atom": -1.485, "band_gap_with_spin_orbit_eV": 2.48, "least_direct_gap_with_spin_orbit_eV": 2.48, "dimensions_of_bonding": 3, "is_polar": false, "nearest_neighbours_Å": {"Sn–Cl": 2.49, "Sn–I": 2.97, "Cs–Cl": 3.47}, "neighbours": {"Cs": "6 Cl (2 at 3.47, 2 at 3.60 and 2 at 3.69 Å) and 3 I at 3.96 Å", "Sn": "2 Cl at 2.49 Å (94° apart) and 2 I at 2.97 and 3.40 Å [SnCl₂I₂, all to one side, with angles of 86, 90, 94 and 173°]", "I": "2 Sn at 2.97 and 3.40 Å (173° apart) and 3 Cs at 3.96 Å", "Cl": "1 Sn at 2.49 Å and 3 Cs (1 at 3.47, 1 at 3.60 and 1 at 3.69 Å)"}, "lowest_mixture_of_other_formulas": [{"formula": "CsSnCl3", "space_group": "P2_1/c", "share_of_atoms": 0.667, "formation_energy_eV_per_atom": -1.724, "structure_is_from": "the Materials Project"}, {"formula": "CsSnI3", "space_group": "Pnma", "share_of_atoms": 0.333, "formation_energy_eV_per_atom": -1.071, "structure_is_from": "the Materials Project"}], "energy_above_that_mixture_meV_per_atom": 13}, "structure": {"cell": {"a": 6.354, "b": 7.214, "c": 8.432, "beta": 104.17}, "sites": [["Cs", "2e", 0.1996, 0.25, 0.3267], ["Sn", "2e", 0.3784, 0.25, 0.8938], ["I", "2e", 0.8373, 0.25, 0.8715], ["Cl", "4f", 0.2963, -0.0036, 0.6868]], "relaxed_in": "r²SCAN+rVV10", "before_relaxation": {"source": "a calculated one, made by putting other elements into a structure from the Materials Project or the Crystallography Open Database and relaxing it with the learned potential PET-OMat", "space_group": "P2_1/m", "cell": {"a": 6.524, "b": 7.552, "c": 9.23, "beta": 105.32}, "sites": [["Cs", "2e", 0.1776, 0.25, 0.3204], ["Sn", "2e", 0.3883, 0.25, 0.8593], ["I", "2e", 0.8545, 0.25, 0.8739], ["Cl", "4f", 0.3085, 0.0045, 0.668]]}}, "notes_on_the_results": {"notes": ["DFT reaches this structure both by itself and after a learned potential has taken the relaxation's first steps. No distortion of lower symmetry was looked for, except any that an order of spins or orbitals brings, so the crystal may be unstable against one.", "Through its 2 I and 2 Cl, Sn shares corners with 2 Sn (Sn–I–Sn 173°). That count leaves out Cs.", "No moments survive from a start with parallel spins.", "The band gap is direct, at the zone-boundary point k = (0.5, 0, −0.5). Here k is in the reciprocal axes of the conventional cell."], "on_the_method": {"known_error": "On compounds with a large volume per atom in our tests, it missed measured formation enthalpies by 0.06 eV per atom and volumes by 1.7% on average. Its competing phases and elements may have used any of our builds. Put on one zero, their energies agreed within 0.13 meV per atom in nine of ten, but about one magnetic run in fifty ended in another state."}}, "run_times": {"relaxation_and_ground_state": ["The learned potential PET-MAD, first guess at the structure, which DFT may not use (10 atoms): 22 s on 4 vCPUs (AMD EPYC).", "r²SCAN+rVV10 single point, 3 runs (10 atoms): from 5 s (3×3×3 k-mesh) to 10 s (24 k-points, spin-polarised) on 4 vCPUs (AMD EPYC), summing to 25 s.", "r²SCAN+rVV10 relaxation, 3 runs (10 atoms): from 9 s (120 k-points, 2 steps) to 17 s (24 k-points, 7 steps) on 16 vCPUs (Intel Xeon), summing to 37 s.", "r²SCAN+rVV10 relaxation (10 atoms, 18 k-points, 7 steps): 18 s on 4 vCPUs (AMD EPYC).", "r²SCAN+rVV10 single point with band energies (10 atoms, 24 k-points, bands at 86 k-points): 13 s on 16 vCPUs (Intel Xeon).", "r²SCAN+rVV10 single point with band energies (10 atoms, 24 k-points, bands at 20 k-points): 15 s on 4 vCPUs (Intel Xeon).", "r²SCAN+rVV10+SOC single point with band energies, 2 runs (10 atoms, 3×3×3 k-mesh): 10 s (bands at 11 k-points) and 21 s (with a search for the band edges over many further k-points) on 16 vCPUs (Intel Xeon).", "Together these used 27 vCPU-minutes."]}}